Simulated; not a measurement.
{"formula": "NaTlSrCl6", "space_group": "P-31c", "property": "spin–orbit splittings at the band edges", "method": {"name": "r²SCAN with spin–orbit coupling", "program": "dft", "known_error": "In our tests on 11 semiconductors with no atom heavier than tellurium, r²SCAN's split-off energies were typically 5% under the measured ones (in Carrier and Wei, arXiv:cond-mat/0403409), while its gaps are usually too narrow, and its spin splittings have had only one test against measurement (Sakano et al., arXiv:1205.3005)."}, "notes": ["The bands, and so the gap, were made self-consistent with spin–orbit coupling, with no atom moved.", "The crystal has an inversion, which with time reversal keeps every level twofold, so no band's spins are split.", "The remaining notes are on the crystal's structure and ground state.", "The gap of a halide in r²SCAN+rVV10 is typically 25 to 35% too narrow, by our tests."], "structure": {"cell": {"a": 7.011, "c": 11.819}, "sites": [["Na", "2b", 0, 0, 0], ["Tl", "2c", "1/3", "2/3", 0.25], ["Sr", "2d", "2/3", "1/3", 0.25], ["Cl", "12i", 0.031, 0.3591, 0.1237]], "relaxed_in": "r²SCAN+rVV10", "starting_structure": "a calculated one from the Alexandria database"}, "values": {"r²SCAN_gap_without_the_coupling_eV": 2.75, "r²SCAN_gap_with_the_coupling_eV": 2.76, "valence_top_at": "Γ", "conduction_bottom_at": "Γ", "valence_spin_splitting_meV": 0, "valence_spin_splitting_coefficient_α_eV_Å": 0, "conduction_spin_splitting_meV": 0, "conduction_spin_splitting_coefficient_α_eV_Å": 0}, "ground_state": {"method": "r²SCAN+rVV10", "program": "dft", "energy_above_hull_meV_per_atom": 39, "magnetic_order": "none"}, "notes_on_the_results": {"notes": ["Without the coupling, neither edge is a threefold level that lies clear of the other bands, so no split-off energy is given."]}, "run_times": {"this_property": ["r²SCAN single point, 2 runs (18 atoms): 12 s (32 k-points) and 18 s (81 k-points) on 4 vCPUs (Intel Xeon).", "r²SCAN single point with band energies (18 atoms, 32 k-points, bands at 24 k-points): 11 s on 16 vCPUs (Intel Xeon).", "r²SCAN single point with band energies (18 atoms, 32 k-points, bands at 4 k-points): 12 s on 4 vCPUs (Intel Xeon).", "r²SCAN+SOC single point with band energies (18 atoms, 32 k-points, with a search for the band edges over many further k-points): 16 s on 16 vCPUs (Intel Xeon).", "Together these used 10 vCPU-minutes."]}}